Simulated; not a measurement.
{"formula": "PrAlO3", "space_group": "R-3c", "property": "band gap under pressure", "method": {"name": "r²SCAN, from cells of slightly less and more volume with the shape and atoms relaxed, at 0 K", "program": "our DFT code", "known_error": "In our tests of r²SCAN on nine mostly stiff crystals without moments, the gap's dE/d ln V was on average 1.0 eV from the measured one and its dE/dP 7 meV per GPa, though a soft crystal's error per GPa can be many times that; none of those tests used our PAW files with 4f in the core."}, "notes": ["With 4f held in the core, the band edges are those of the other electrons, and the real crystal may have a 4f level between them.", "The remaining notes are on the crystal's structure and ground state.", "Pr is calculated as trivalent, with its 4f electrons held in the core, so their moment and levels are left out. Its PAW file is pslibrary's, regenerated with an added f projector that was set by agreement with VASP.", "Pr's filled 4f level can really lie above the anions' bands, and narrow the gap greatly.", "The gap in r²SCAN is usually too narrow, unless a real 4f level lies inside it."], "values": {"gap_slope_with_pressure_meV_per_GPa": -6.9, "gap_slope_with_log_volume_eV": 1.43, "least_direct_gap_slope_with_log_volume_eV": 1.75, "hydrostatic_bulk_modulus_GPa": 206}, "structure": {"cell": {"a": 5.353, "c": 12.995}, "sites": [["Pr", "6a", 0, 0, 0.25], ["Al", "6b", 0, 0, 0], ["O", "18e", 0.4585, 0, 0.25]], "relaxed_in": "r²SCAN", "starting_structure": "a calculated one from the Materials Project"}, "ground_state": {"method": "r²SCAN", "program": "our DFT code", "energy_above_hull_meV_per_atom": 0, "band_gap_eV": 4.49, "magnetic_order_without_4f_moments": "none"}, "notes_on_the_results": {"notes": ["With 2% less and more volume (steps of 0.02 in ln V), and the shape and atoms relaxed, the pressure changes by +4.29 and −3.94 GPa, which is a bulk modulus of 206 GPa. Each 1% of volume changes a by 0.34% and c by 0.32%.", "The r²SCAN gap changes by −30 meV when squeezed and by +27 meV when stretched, so dE/d ln V is 1.43 eV and dE/dP is −6.9 meV per GPa.", "The least direct gap changes by −37 meV when squeezed and by +33 meV when stretched, so its dE/d ln V is 1.75 eV and its dE/dP is −8.5 meV per GPa."]}, "run_times": {"this_property": ["Our DFT code, r²SCAN relaxation in a fixed cell, 5 runs (10 atoms, 7×7×7 k-mesh): from 5 s (1 step) to 6 s (2 steps) on 16 vCPUs (AMD EPYC), summing to 29 s.", "Our DFT code, r²SCAN single point with band energies, 3 runs (10 atoms, 108 k-points): from 7 s (bands at 33 k-points) to 8 s (bands at 50 k-points) on 4 vCPUs (AMD EPYC), summing to 23 s.", "Together these used 9.3 vCPU-minutes."]}}